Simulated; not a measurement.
{"formula": "Hf4TiN5", "space_group": "I4/m", "property": "band gap", "method": {"name": "HSE06, without phonons or spin–orbit coupling", "program": "dft", "known_error": "In our tests HSE06 left no gap in two magnets that are measured to have one of about 1 eV or more."}, "notes": ["The calculation keeps the crystal's symmetry, so it could miss a gap that needs orbitals or charges to order, or atoms to pair."], "caution": "The crystal's structure or ground state is in some doubt; see the notes after the results.", "values": {"band_gap_eV": 0.0, "sizes_of_the_largest_moments_within_atomic_spheres_μB": {"Ti": 0.46}}, "structure": {"cell": {"a": 7.09, "c": 4.479}, "sites": [["Hf", "8h", 0.2015, 0.3961, 0], ["Ti", "2a", 0, 0, 0], ["N", "2b", 0, 0, 0.5], ["N", "8h", 0.0994, 0.6994, 0]], "relaxed_in": "r²SCAN", "starting_structure": "a calculated one from the Alexandria database"}, "ground_state": {"method": "r²SCAN", "program": "dft", "energy_above_hull_meV_per_atom": 37, "band_gap_eV": 0.0, "band_gap_with_spin_orbit_eV": 0.0, "magnetic_order": "ferromagnetic"}, "notes_on_the_results": {"notes": ["Neither spin has a gap at the Fermi level in HSE06.", "The remaining notes are on the crystal's structure and ground state.", "DFT often gives a metal weak moments that the real one lacks, so this one's may not be real."]}, "run_times": {"this_property": ["HSE06 single point with band energies, 2 runs (10 atoms, 192 k-points, bands at 3 k-points, spin-polarised): 6.7 to 23 min each on 16 vCPUs (AMD EPYC).", "PBEsol+U single point, 2 runs (10 atoms, 24 k-points, spin-polarised): 7 to 8 s each on 4 vCPUs (AMD EPYC).", "PBEsol+U search for the lowest filling of the orbitals (10 atoms, 24 k-points, spin-polarised, light settings): 3.1 min on 4 vCPUs (AMD EPYC).", "Together these used 8.2 vCPU-hours."]}}